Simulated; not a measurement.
{"formula": "NiAuSn2", "space_group": "P-3m1", "property": "orbital make-up of the electronic states", "method": {"name": "r²SCAN, with Löwdin's projections of the states", "program": "our DFT code", "known_error": "In our tests on 61 crystals, our DFT code and VASP agreed within 0.05 eV on a centre and 1 point on a share nine times in ten, but another choice of orbitals often changes a share by 10 to 60% of itself, and typically moves a centre by 0.1 eV, or by 0.3 for an early metal's d and 0.7 for a metal's p."}, "notes": ["Our DFT code projects the states on free atoms' orbitals, made orthogonal by Löwdin's method, and our own script averages over energy, so counts and shares are approximate.", "A shell's centre is the mean energy of the middle 80% of its filled states, over all its element's atoms, and its marks are the means around their 10% and 90% points. Its count includes its share of the bonds, so a formally empty shell has one too.", "Energies are from the Fermi level, and states are counted down to −12 eV, or −17 for Sn 5s and Sn 5p. A shell may have gaps between its marks, so its centre is a mean and needn't be a level. Weight in a distant band can pull a mark far out, and the centre too.", "Densities of states are of both spins, and are converged to about 5%, except beside narrow peaks and in dips. Those at the Fermi level are averaged over about 0.1 eV, so beside a steep edge they take in its tail.", "The rest of the states lies in shells that aren't named, such as most elements' outer s, or in no orbital, as between the atoms. Most metals' empty p shells aren't projected on, so their neighbours' counts and shares take in part of that weight.", "These states are calculated without spin–orbit coupling, which would split Au 5d and Sn 5p."], "structure": {"cell": {"a": 4.126, "c": 5.298}, "sites": [["Ni", "1a", 0, 0, 0], ["Au", "1b", 0, 0, 0.5], ["Sn", "2d", "1/3", "2/3", 0.21]], "relaxed_in": "r²SCAN", "starting_structure": "a calculated one from the Materials Project"}, "values": {"filled_shells": {"Ni 3d": {"electrons_per_atom": 8.9, "centre_eV": -1.99, "lower_mark_eV": -3.4, "upper_mark_eV": -1.0}, "Au 5d": {"electrons_per_atom": 9.6, "centre_eV": -5.26, "lower_mark_eV": -6.4, "upper_mark_eV": -3.7}, "Sn 5s": {"electrons_per_atom": 1.6, "centre_eV": -7.51, "lower_mark_eV": -10.1, "upper_mark_eV": -2.6}, "Sn 5p": {"electrons_per_atom": 2.7, "centre_eV": -3.51, "lower_mark_eV": -7.5, "upper_mark_eV": -0.6}}, "states_at_the_fermi_level_per_eV_per_atom": 0.47, "mean_states_per_eV_per_atom_in_ranges_from_the_fermi_level": {"−1.5 to 0 eV": 0.59, "−0.3 to 0 eV": 0.48, "0 to 0.3 eV": 0.38, "0 to 1.5 eV": 0.36}, "shares_at_the_fermi_level_percent": {"Sn 5p": 43, "Ni 3d": 35, "Au 5d": 8, "Sn 5s": 7, "the rest": 7}, "states_at_the_fermi_level_per_eV_per_atom_of_its_element": {"Ni 3d": 0.67, "Au 5d": 0.15, "Sn 5s": 0.067, "Sn 5p": 0.4}}, "ground_state": {"method": "r²SCAN", "program": "our DFT code", "energy_above_hull_meV_per_atom": 0, "magnetic_order": "none"}, "notes_on_the_results": {"notes": ["Within 1.5 eV of the Fermi level the density of states, per eV and atom and averaged over about 0.1 eV, is highest (0.92) at −1.45 eV. Within 1.5 eV of the Fermi level it is lowest (0.31) at +0.45 eV."]}, "run_times": {"this_property": ["Our DFT code, r²SCAN single point with density of states (4 atoms, 700 k-points, 4,212-point k-mesh for the density of states): 28 s on 4 vCPUs (AMD EPYC)."]}}